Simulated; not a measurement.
{"formula": "Bi2TeO6", "space_group": "P2_1/c", "property": "refractive index and optical absorption", "method": {"name": "r²SCAN by independent particles, moved to HSE06's gap, without excitons, local fields, phonons or spin–orbit coupling", "program": "dft", "known_error": "In our tests on 54 crystals with direct gaps over 1.2 eV, it missed the refractive index measured below the gap by 3% on average, while Abbe numbers were about a quarter too high, and absorption near the edge was often only half the measured."}, "notes": ["If p, d or f levels of Bi and Te form a band edge, spin–orbit coupling mixes them, which can brighten a weak or forbidden transition, though not one that parity forbids, and can shrink the spread between polarisations.", "The onsets share the error of HSE06's gap. In our tests on 56 compounds of Tl, Pb or Bi, HSE06 without spin–orbit coupling missed the measured gap by 0.5 eV on average, and was usually too wide.", "Coordinates of k are in the reciprocal axes of the conventional cell.", "The remaining notes are on the crystal's structure and ground state.", "With spin–orbit coupling a gap in r²SCAN is usually too narrow, so it needn't be nearer the real one than the gap without."], "caution": "Some of these results are doubtful; see the notes after them.", "values": {"refractive_index_at_long_wavelengths": 2.03, "electronic_permittivity": 4.13, "refractive_index_at_589_nm": 2.08, "refractive_index_at_589_nm_by_polarisation": {"at 17° from c": 2.05, "along b": 2.08, "at 16° from a": 2.12}, "birefringence_at_long_wavelengths": 0.058, "birefringence_at_589_nm": 0.064, "abbe_number": 28, "onset_of_direct_absorption_at_1_per_μm_eV": 5.03, "onset_above_band_gap_eV": 0.12, "onset_of_direct_absorption_at_10_per_μm_eV": 5.18, "direct_absorption_at_589_nm_per_μm": 0, "efficiency_of_an_ideal_solar_cell_0.5_μm_thick_by_direct_absorption_percent": 0.0}, "structure": {"cell": {"a": 5.453, "b": 6.813, "c": 9.426, "beta": 123.5}, "sites": [["Bi", "4e", 0.29, 0.1055, 0.7693], ["Te", "2a", 0, 0, 0], ["O", "4e", 0.1355, 0.0912, 0.2248], ["O", "4e", 0.2648, 0.7799, 0.0977], ["O", "4e", 0.3116, 0.1455, 0.0067]], "relaxed_in": "r²SCAN", "starting_structure": "a calculated one from the Open Quantum Materials Database"}, "ground_state": {"method": "r²SCAN", "program": "dft", "energy_above_hull_meV_per_atom": 27, "magnetic_order": "none"}, "notes_on_the_results": {"notes": ["Every transition is moved up by 0.87 eV, which makes the least direct gap 5.03 eV, as in HSE06. The band gap in HSE06 is 4.92 eV, and without phonons nothing is absorbed between the two.", "The transition across r²SCAN's least direct gap, at a point near k = (0.22, 0.35, −0.21), is weak: its Kane energy 2|p|²/m is 0.34 eV, as a mean over polarisations. The first transition at that point whose mean Kane energy is 1 eV or more lies 0.20 eV higher.", "Some polarisation reaches 1 per μm at 5.03 eV, and at 5.11 eV all of them do, a spread of 0.08 eV. The first polarisation lies along b and the last nearly perpendicular to the bc plane, 90° apart.", "Up to 12 eV, the mean ε₂, smoothed, has peaks of 3.8 at 5.5 eV, 7.1 at 7.7 eV and 3.3 at 11.3 eV.", "Spin–orbit coupling, which is left out, narrows the least direct gap by 0.44 eV, and may move the onsets by as much.", "The remaining notes are on the crystal's structure and ground state.", "The crystal's relaxation moved far from the starting structure.", "The crystal lies 27 meV per atom above another structure of this formula, one from our own calculations in space group P2_1/c too but with its atoms arranged differently.", "Another structure of this formula, one from the Materials Project in space group Cmce, lies 19 meV per atom below the crystal.", "Without spin–orbit coupling, a wide gap in r²SCAN of an oxide of Bi is typically within about 10% of the measured edge of absorption."]}, "run_times": {"this_property": ["HSE06 single point with band energies (18 atoms, 24 k-points, bands at 3 k-points): 78 s on 16 vCPUs (AMD EPYC).", "r²SCAN single point with independent-particle optics, 2 runs (18 atoms, 60 k-points): 19 s (1 k-point for the optics, 34 empty bands) and 6.0 min (60 empty bands) on 4 vCPUs (AMD EPYC).", "Together these used 46 vCPU-minutes."]}}